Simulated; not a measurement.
{"formula": "Nb3Au", "space_group": "Pm-3n", "property": "sound speeds, the Debye temperature, and rough estimates of the thermal conductivity", "method": {"name": "Christoffel's equation for sound, starting from the crystal as relaxed in PBE+D3", "program": "dft", "run_in": "PBE+D3", "by_quantity": ["Debye temperature, longitudinal speed of sound, transverse speed of sound: PBE+D3, from the elastic constants"], "in_general": "The elastic constants, from strained cells in the ground state's own method, give the speeds and the Debye temperature. Cahill's model gives the conductivity of a glass, and Slack's formula a rough one for the crystal, with no scattering calculated and the anharmonicity guessed from Poisson's ratio. In our test on 51 measured crystals, with r²SCAN's elastic constants, Slack's was typically off by a factor of 2.6, either way. The ground state's own program gives the stresses. Our own scripts fit the elastic constants to them, and apply the published formulas."}, "values": {"longitudinal_sound_speed_of_a_polycrystal_in_km/s": 5.07, "shear_sound_speed_of_a_polycrystal_in_km/s": 2.48, "Debye_mean_of_the_sound_speeds_in_km/s": 2.71, "highest_sound_speed_in_any_direction_in_km/s": 5.75, "lowest_sound_speed_in_any_direction_in_km/s": 1.98, "acoustic_impedance_of_a_polycrystal_in_MRayl": 57.9, "Debye_temperature_from_the_elastic_constants_in_K": 312, "least_lattice_thermal_conductivity_at_300_K_by_Cahill's_model_in_W/(m_K)": 0.76, "lattice_thermal_conductivity_at_300_K_by_Slack's_formula_in_W/(m_K)": null}, "structure": {"cell": {"a": 5.174}, "sites": [["Nb", "6c", 0.25, 0, 0.5], ["Au", "2a", 0, 0, 0]], "relaxed_in": "PBE+D3", "starting_structure": "a measured one from the Crystallography Open Database"}, "notes_on_the_results": {"notes": ["Sound, from the elastic constants by the DFT code's PBE+D3: in a polycrystal 5.07 km/s lengthwise and 2.48 in shear, from a bulk modulus of 200 GPa, a shear modulus of 70.4 GPa and a density of 11.41 g/cm³. Its acoustic impedance is 57.9 MRayl.", "The three waves' speeds in km/s are 5.75, 1.98 and 1.98 along a. Over all directions they range from 1.98 to 5.75.", "Debye temperature: 312 K, from a mean speed of 2.71 km/s, which is over the single crystal's directions and weights the slowest waves most.", "Cahill's model gives 0.76 W/(m K) at 300 K for the conductivity that its lattice would have as a glass, which is roughly the least that it could have.", "In PBE+D3 it is a metal, whose electrons carry and scatter heat, so Slack's estimate is left out."]}, "run_times": {"this_calculation": ["PBE+D3 relaxation in a fixed cell for the elastic constants, 2 runs (8 atoms, 13×13×13 k-mesh): 31 s (5 steps) and 39 s (4 steps) on 16 vCPUs."]}}